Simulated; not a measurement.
{"formula": "In2O(PO4)", "space_group": "P-1", "property": "surface energy and band edges", "of": {"face": "(1 0 -2)", "termination": "O, with O at 0.41 Å and O at 0.75 Å beneath it as cut"}, "method": {"name": "r²SCAN on a slab, with HSE06 for the band edges that are marked so", "program": "dft", "known_error": "In our tests on ten faces, ionisation energies were on average 0.4 eV off in HSE06 and 0.8 in r²SCAN, and up to 1.1 and 1.7 too low (MgO), and seven faces' affinities 0.3 and 0.4 eV off on average, and up to 0.9 and 1.2; the surface energy is untested."}, "notes": ["The band edges are the crystal's own, and leave out the face's states in the gap.", "The cut breaks 12.6 In–O (2.12 to 2.49 Å) bonds per nm², for the two new faces together.", "The slab is bare and stoichiometric. A learned potential (PET-OMat) chose its cut and starting positions, from which r²SCAN relaxed it, with its middle held. A reconstruction may have been missed.", "The remaining notes are on the crystal's structure and ground state.", "The gap in r²SCAN is typically 20 to 30% too narrow, by our tests."], "structure": {"cell": {"a": 5.259, "b": 6.368, "c": 6.832, "alpha": 107.64, "beta": 109.26, "gamma": 95.76}, "sites": [["In", "2i", 0.0693, 0.2878, 0.0127], ["In", "2i", 0.3332, 0.8689, 0.7297], ["P", "2i", 0.334, 0.3195, 0.6042], ["O", "2i", 0.1014, 0.3064, 0.3896], ["O", "2i", 0.2085, 0.1752, 0.7112], ["O", "2i", 0.2559, 0.9865, 0.0359], ["O", "2i", 0.4216, 0.7674, 0.4375], ["O", "2i", 0.4434, 0.5639, 0.7749]], "relaxed_in": "r²SCAN", "starting_structure": "a measured one from the Crystallography Open Database", "slab": {"atoms": 96, "thickness_A": 18.9, "surface_cell": {"a": 6.37, "b": 10.52, "gamma": 72.0}}}, "values": {"surface_energy_J_per_m2": 0.66, "ionisation_energy_eV": 6.69, "electron_affinity_eV": 3.95, "ionisation_energy_hse06_eV": 7.05, "electron_affinity_hse06_eV": 3.7, "gap_at_face_eV": 2.27, "filled_surface_states_above_valence_top_eV": 0.11, "empty_surface_states_below_conduction_bottom_eV": 0.35, "tensile_surface_stress_averaged_over_directions_N_per_m": 2.2, "outer_atoms_move_out_from_slab_middle_A": {"O": -0.32}}, "ground_state": {"method": "r²SCAN", "program": "dft", "energy_above_hull_meV_per_atom": 0, "magnetic_order": "none"}, "run_times": {"this_property": ["The learned potential PET-OMat, first guess at the structure, which DFT may not use (16 atoms): 11 s on 4 vCPUs (AMD EPYC).", "The learned potential PET-OMat, screening and relaxations of candidate slabs, 3 runs (at most 128 atoms): from 2.4 min (1 face) to 15 min (17 faces) on 16 vCPUs (AMD EPYC), summing to 21 min.", "r²SCAN relaxation in a fixed cell, 9 runs (cell with vacuum): from 18 s (32 atoms, 12 k-points, 7 steps) to 61 s (96 atoms, 6 k-points, 6 steps) on 16 vCPUs (AMD EPYC), summing to 4.6 min.", "r²SCAN single point, 12 runs: from 9 s (32 atoms, 12 k-points, cell with vacuum) to 75 s (32 atoms, 88 k-points, cell with vacuum) on 16 vCPUs (AMD EPYC), summing to 6.0 min.", "r²SCAN single point, 5 runs: from 10 s (16 atoms, 64 k-points) to 22 s (32 atoms, 6 k-points, cell with vacuum) on 4 vCPUs (AMD EPYC), summing to 75 s.", "r²SCAN single point with band energies, 3 runs (cell with vacuum): from 35 s (48 atoms, 12 k-points, bands at 29 k-points) to 68 s (96 atoms, 8 k-points, bands at 17 k-points) on 16 vCPUs (AMD EPYC), summing to 2.6 min.", "r²SCAN single point with band energies, 2 runs (16 atoms, bands at 1 k-point): 8 s (36 k-points) and 11 s (48 k-points) on 4 vCPUs (AMD EPYC).", "HSE06 single point with band energies (16 atoms, 48 k-points, bands at 2 k-points): 22 s on 16 vCPUs (AMD EPYC).", "HSE06 single point, 4 runs (cell with vacuum): from 4.8 min (32 atoms, 6 k-points) to 52 min (64 atoms, 4 k-points) on 16 vCPUs (AMD EPYC), summing to 72 min.", "Together these used 28 vCPU-hours.", "These runs were for 4 cuts of its faces together."]}}